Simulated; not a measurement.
{"formula": "Rb2CeErSe4", "space_group": "P2/m", "property": "magnetic ground state among collinear orders", "method": {"name": "r²SCAN+rVV10", "program": "our DFT code", "known_error": "On compounds of Ce, Yb and the actinides in our tests, it told rightly whether a magnet has a net moment or is an antiferromagnet in 29 of 41, and gave moments to 30 of 43 that have no magnetic order. Its competing phases and elements may have used any of our builds. Put on one zero, their energies agreed within 0.13 meV per atom in nine of ten, but about one magnetic run in fifty ended in another state."}, "notes": ["The moments are spins alone, and a site's is that within a sphere whose radius is about 0.4 of its atom's shortest bond.", "Er is calculated as trivalent, with its 4f electrons held in the core, so their moment and levels are left out. Its PAW file is pslibrary's, regenerated with an added f projector that was set by agreement with VASP.", "r²SCAN leaves the 4f electron of trivalent Ce at the Fermi level, which can make an insulator a metal. A partly filled 4f shell has several states in r²SCAN, and a calculation can end in one that is up to 0.1 eV per atom above the lowest.", "The moment on Ce is the spin alone, without the orbital moment, which opposes the spin and is usually larger."], "caution": "Some of these results are doubtful; see the notes after them.", "values": {"magnetic_order_without_the_4f_moments_of_Er": "antiferromagnetic", "kind_of_order_is_decided_in_this_method": false, "net_moment_without_the_4f_moments_of_Er_μB_per_formula_unit": 0.0, "site_moments_without_the_4f_moments_of_Er_μB": {"Ce": [1.01, -1.01]}, "list_of_orders": [{"order": "the ground state's order (spins opposed in all of the Ce–Ce pairs at 4.27 Å, none at 7.41 Å and all at 8.26 Å)", "energy_meV_per_magnetic_atom": -0.3}, {"order": "spins opposed in all of the Ce–Ce pairs at 4.27 Å, none at 7.41 Å and none at 8.26 Å", "energy_meV_per_magnetic_atom": -0.3}, {"order": "spins opposed in all of the Ce–Ce pairs at 4.27 Å, all at 7.41 Å and none at 8.26 Å", "energy_meV_per_magnetic_atom": -0.1}, {"order": "spins opposed in all of the Ce–Ce pairs at 4.27 Å, all at 7.41 Å and all at 8.26 Å", "energy_meV_per_magnetic_atom": -0.1}, {"order": "parallel spins", "energy_meV_per_magnetic_atom": 0}]}, "structure": {"cell": {"a": 7.407, "b": 4.269, "c": 8.264, "beta": 107.3}, "sites": [["Rb", "1a", 0, 0, 0], ["Rb", "1e", 0.5, 0.5, 0], ["Ce", "1f", 0, 0.5, 0.5], ["Er", "1g", 0.5, 0, 0.5], ["Se", "2m", 0.2453, 0, 0.7011], ["Se", "2n", 0.2783, 0.5, 0.3032]], "relaxed_in": "r²SCAN+rVV10", "starting_structure": "a calculated one from the Alexandria database"}, "ground_state": {"method": "r²SCAN+rVV10", "program": "our DFT code", "energy_above_hull_meV_per_atom": 10}, "notes_on_the_results": {"notes": ["By their coarse meshes of k-points, the list's energies can be several meV off.", "The magnetic order is undecided, since the lowest states are too close to rank with confidence. One of them has a net moment of 1.0 μB per formula unit, and the values are for another. Spins are opposed in all of the Ce–Ce pairs at 4.27 Å. The spins form alternating (011) layers, 3.8 Å apart.", "This is the lowest state found from nine collinear starts. The list's distances and energies, per Ce, are from rougher runs with fewer k-points, on the structure relaxed from parallel spins. With the full k-points, and relaxed only where that promised a gain, this state lies 0.3 meV per Ce below parallel spins. Relaxing this order promised next to no gain, so its structure is the one to which the parallel start relaxed. The gap depends on the order: in r²SCAN+rVV10 and on the same k-points, another state, with a net moment of 1.0 μB per formula unit, has a gap that is 0.07 eV narrower. The list leaves out further states, from 0.0 up.", "Beside the open 4f shell of trivalent Ce, the gap in r²SCAN+rVV10 usually opens at the 4f levels, and one of this size was typically a third of HSE06's in our tests."]}}